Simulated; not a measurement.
{"formula": "K3NaTc2O8", "space_group": "C2/m", "property": "refractive index and optical absorption", "method": {"name": "r²SCAN by independent particles, moved to HSE06's gap, without excitons, local fields, phonons or spin–orbit coupling", "program": "dft", "known_error": "We have no test on magnets, and in our tests on 54 other crystals with direct gaps over 1.2 eV, it missed the refractive index measured below the gap by 3% on average."}, "notes": ["The onsets share the error of HSE06's gap. In our one test on a magnet of a 4d or 5d metal HSE06's gap was about 2 eV wider than the measured one, and in 44 magnetic insulators of 3d metals it missed by 0.7 eV on average.", "The remaining notes are on the crystal's structure and ground state.", "r²SCAN can choose the wrong magnetic order, or give one to a crystal that really has none."], "caution": "Some of these results are doubtful; see the notes after them.", "values": {"refractive_index_at_long_wavelengths": 1.92, "electronic_permittivity": 3.68, "refractive_index_at_589_nm": 1.26, "refractive_index_at_589_nm_by_polarisation": {"at 10° from a": 0.38, "along b": 1.58, "at 11° from c": 1.82}, "birefringence_at_long_wavelengths": 0.038, "birefringence_at_589_nm": 1.437, "abbe_number": null, "onset_of_direct_absorption_at_1_per_μm_eV": 1.57, "onset_above_band_gap_eV": 0.01, "onset_of_direct_absorption_at_10_per_μm_eV": 1.81, "direct_absorption_at_589_nm_per_μm": 2.2, "efficiency_of_an_ideal_solar_cell_0.5_μm_thick_by_direct_absorption_percent": 23.1}, "structure": {"cell": {"a": 10.298, "b": 5.955, "c": 7.616, "beta": 90.1}, "sites": [["K", "2a", 0, 0, 0], ["K", "4i", 0.3331, 0, 0.3519], ["Na", "2c", 0, 0, 0.5], ["Tc", "4i", 0.3341, 0, 0.7902], ["O", "4i", 0.1753, 0, 0.698], ["O", "4i", 0.319, 0, 0.0184], ["O", "8j", 0.0838, 0.2656, 0.3001]], "relaxed_in": "r²SCAN", "starting_structure": "a calculated one from the Alexandria database"}, "ground_state": {"method": "r²SCAN", "program": "dft", "energy_above_hull_meV_per_atom": 12, "magnetic_order": "antiferromagnetic", "kind_of_order_is_decided_in_this_method": false}, "notes_on_the_results": {"notes": ["Every transition is moved up by 1.41 eV, which makes the least direct gap 1.57 eV, as in HSE06. That is also its band gap.", "The transition across r²SCAN's least direct gap is forbidden or nearly so: its Kane energy 2|p|²/m is under 0.01 eV. No transition at that point up to 3.0 eV higher has a mean Kane energy of 1 eV.", "Some polarisation reaches 1 per μm at 1.57 eV, and at 1.74 eV all of them do, a spread of 0.18 eV. The first polarisation lies along b and the last at 5° from c, 90° apart.", "Up to 9 eV, the mean ε₂, smoothed by 0.1 eV, has 7 peaks, of which the lowest in energy and the most prominent are 2.2 at 1.9 eV, 3.5 at 6.2 eV, 4.6 at 7.8 eV and 5.0 at 8.9 eV.", "Light of 589 nm lies above the direct gap, so the index there is the real part of a complex one, which we haven't tested and which can change fast with the wavelength. The mean index doesn't rise from 656 nm to 486, where it is 1.93 and 1.76, so it has no Abbe number.", "The mean indices, the absorption, its onsets and the efficiency are from n and k averaged over the three principal polarisations, whose permittivities are the eigenvalues of the complex tensor. The electronic permittivity is the mean of those eigenvalues in the static limit, and so needn't be the mean index squared. At 589 nm the three polarisations have indices of 0.38, 1.58 and 1.82, and coefficients 4πk/λ of 4.3, 1.4 and 0.80 per μm. The onsets that are given for single polarisations are for linear ones, which needn't be these. Where the polarisations differ much, a real film or powder can be far from their mean, depending on its grains' size and orientation. Strong transitions at lower photon energies push at least one polarisation's ε₁ near or below zero there. Local fields and those transitions' lifetimes would move and weaken that resonance, so the values at this wavelength are only rough.", "Sunlight (AM1.5G) offers 26.7 mA/cm² above the band gap of 1.57 eV, of which a film 500 nm thick on a mirror, with no reflection at its front, absorbs 19.9. With only the radiative loss of a perfect absorber with that gap, a film's efficiency would be 23.1%. That is as uncertain as the absorption near the edge.", "The shift exceeds the gap that it corrects, so the strength of the absorption near the edge is uncertain. Where that absorption is strong, the index is uncertain too, even at long wavelengths. In a magnet one shift for all transitions is crude, and those within an ion's own shell, which colour many such crystals, are missing.", "HSE06 can hold up moments and open a false gap in a compound of a 4d or 5d metal that is really a metal, as many ruthenates and molybdates are.", "The remaining notes are on the crystal's structure and ground state.", "The crystal's relaxation began in space group P-3m1 with 14 atoms in the primitive cell, and didn't keep that symmetry.", "The magnetic order is undecided, since the lowest states are too close to rank with confidence.", "Without a U, the gap in r²SCAN of a compound with moments on an open d shell can be several times too narrow."]}, "run_times": {"this_property": ["HSE06 single point with band energies (28 atoms, 24 k-points, bands at 2 k-points, spin-polarised): 43 s on 16 vCPUs (AMD EPYC).", "r²SCAN single point with independent-particle optics (28 atoms, 98 k-points, 229 bands, k·p interpolation between the k-points, spin-polarised): 2.7 min on 16 vCPUs (Intel Xeon).", "r²SCAN single point with independent-particle optics (28 atoms, 98 k-points, 1 k-point for the optics, 53 empty bands, spin-polarised): 65 s on 16 vCPUs (Intel Xeon).", "Together these used 71 vCPU-minutes."]}}